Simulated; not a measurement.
{"formula": "SrCaCd2O4", "space_group": "Cmmm", "property": "refractive index and optical absorption", "method": {"name": "r²SCAN by independent particles, moved to HSE06's gap, without excitons, local fields, phonons or spin–orbit coupling", "program": "dft", "known_error": "In our tests on 54 crystals with direct gaps over 1.2 eV, it missed the refractive index measured below the gap by 3% on average, while Abbe numbers were about a quarter too high, and absorption near the edge was often only half the measured."}, "notes": ["The onsets share the error of HSE06's gap. In our tests on 31 oxides and halides of Zn, Cd, Ga, In, Ge, Sn or Sb, HSE06's gap was nearly always narrower than the measured one, by 0.55 eV on average.", "The remaining notes are on the crystal's structure and ground state.", "The gap of an oxide of Zn, Cd, In or tetravalent Sn in r²SCAN is often half the real one."], "caution": "Some of these results are doubtful; see the notes after them.", "structure": {"cell": {"a": 6.861, "b": 9.642, "c": 3.423}, "sites": [["Sr", "2a", 0, 0, 0], ["Ca", "2b", 0.5, 0, 0], ["Cd", "4f", 0.25, 0.25, 0.5], ["O", "4h", 0.2617, 0, 0.5], ["O", "4i", 0, 0.2559, 0]], "relaxed_in": "r²SCAN", "starting_structure": "a calculated one, made by putting other elements into a structure from the Materials Project or the Crystallography Open Database and relaxing it with the learned potential PET-OMat"}, "values": {"refractive_index_at_long_wavelengths": 2.11, "electronic_permittivity": 4.45, "refractive_index_at_589_nm": 2.29, "refractive_index_at_589_nm_by_polarisation": {"along a": 2.29, "along b": 2.28, "along c": 2.28}, "birefringence_at_long_wavelengths": 0.016, "birefringence_at_589_nm": 0.013, "abbe_number": null, "onset_of_direct_absorption_at_1_per_μm_eV": 2.18, "onset_above_band_gap_eV": 0.65, "onset_of_direct_absorption_at_10_per_μm_eV": 3.5, "direct_absorption_at_589_nm_per_μm": 0.25, "efficiency_of_an_ideal_solar_cell_0.5_μm_thick_by_direct_absorption_percent": 12.3}, "ground_state": {"method": "r²SCAN", "program": "dft", "energy_above_hull_meV_per_atom": 29, "magnetic_order": "none"}, "notes_on_the_results": {"notes": ["Every transition is moved up by 0.75 eV, which makes the least direct gap 1.54 eV, as in HSE06. That is also its band gap.", "The transition across r²SCAN's least direct gap, at Γ, is forbidden or nearly so: its Kane energy 2|p|²/m is under 0.01 eV. The first transition at that point whose mean Kane energy is 1 eV or more lies 0.57 eV higher.", "Direct absorption that is under 1 per μm, but can still matter in a thick piece, begins at the least direct gap of 1.54 eV.", "Some polarisation reaches 1 per μm at 2.13 eV, and at 2.27 eV all of them do, a spread of 0.14 eV. By axis, it is first reached at 2.13 eV along a, 2.27 eV along b and 2.16 eV along c.", "Up to 9 eV, the mean ε₂, smoothed by 0.1 eV, has peaks of 3.4 at 6.7 eV and 4.4 at 8.2 eV.", "Light of 589 nm lies above the direct gap, so the index there is the real part of a complex one, which we haven't tested and which can change fast with the wavelength. The mean index rises by 0.0744 from 656 to 486 nm, for an Abbe number of 17.3, which doesn't count, since the crystal absorbs at or near those wavelengths.", "Sunlight (AM1.5G) offers 27.8 mA/cm² above the band gap of 1.54 eV, of which a film 500 nm thick on a mirror, with no reflection at its front, absorbs 11.0. With only the radiative loss of a perfect absorber with that gap, a film's efficiency would be 12.3%."]}, "run_times": {"this_property": ["HSE06 single point (8 atoms, 128 k-points): 14 s on 16 vCPUs (Intel Xeon).", "r²SCAN single point with independent-particle optics (8 atoms, 250 k-points, 77 bands, k·p interpolation between the k-points): 61 s on 4 vCPUs (Intel Xeon).", "r²SCAN single point with independent-particle optics (8 atoms, 250 k-points, 1 k-point for the optics, 21 empty bands): 23 s on 4 vCPUs (Intel Xeon).", "Together these used 9.3 vCPU-minutes."]}}